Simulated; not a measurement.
{"formula": "HfCuGa2", "space_group": "Cmcm", "property": "orbital make-up of the electronic states", "method": {"name": "r²SCAN, with Löwdin's projections of the states", "program": "our DFT code", "known_error": "In our tests on 61 crystals, our DFT code and VASP agreed within 0.05 eV on a centre and 1 point on a share nine times in ten, but another choice of orbitals often changes a share by 10 to 60% of itself, and typically moves a centre by 0.1 eV, or by 0.3 for an early metal's d and 0.7 for a metal's p."}, "notes": ["Our DFT code projects the states on free atoms' orbitals, made orthogonal by Löwdin's method, and our own script averages over energy, so counts and shares are approximate.", "A shell's centre is the mean energy of the middle 80% of its filled states, over all its element's atoms, and its marks are the means around their 10% and 90% points. Its count includes its share of the bonds, so a formally empty shell has one too.", "Energies are from the Fermi level, and states are counted down to −12 eV, or −17 for Hf 5d, Ga 4s and Ga 4p. A shell may have gaps between its marks, so its centre is a mean and needn't be a level. Weight in a distant band can pull a mark far out, and the centre too.", "Densities of states are of both spins, and are converged to about 5%, except beside narrow peaks and in dips. Those at the Fermi level are averaged over about 0.1 eV, so beside a steep edge they take in its tail.", "The rest of the states lies in shells that aren't named, such as most elements' outer s, or in no orbital, as between the atoms. Most metals' empty p shells aren't projected on, so their neighbours' counts and shares take in part of that weight.", "These states are calculated without spin–orbit coupling, which would split Hf 5d."], "values": {"filled_shells": {"Hf 5d": {"electrons_per_atom": 3.1, "centre_eV": -2.57, "lower_mark_eV": -7.0, "upper_mark_eV": -0.3}, "Cu 3d": {"electrons_per_atom": 9.6, "centre_eV": -3.97, "lower_mark_eV": -4.8, "upper_mark_eV": -2.9}, "Ga 4s": {"electrons_per_atom": 1.0, "centre_eV": -7.39, "lower_mark_eV": -10.3, "upper_mark_eV": -2.5}, "Ga 4p": {"electrons_per_atom": 2.4, "centre_eV": -3.86, "lower_mark_eV": -8.3, "upper_mark_eV": -1.1}}, "states_at_the_fermi_level_per_eV_per_atom": 0.43, "mean_states_per_eV_per_atom_in_ranges_from_the_fermi_level": {"−1.5 to 0 eV": 0.37, "−0.3 to 0 eV": 0.42, "0 to 0.3 eV": 0.49, "0 to 1.5 eV": 0.39}, "shares_at_the_fermi_level_percent": {"Hf 5d": 56, "Ga 4p": 24, "Cu 3d": 9, "Ga 4s": 5, "the rest": 5}, "states_at_the_fermi_level_per_eV_per_atom_of_its_element": {"Hf 5d": 0.96, "Cu 3d": 0.15, "Ga 4s": 0.047, "Ga 4p": 0.21}}, "structure": {"cell": {"a": 3.978, "b": 9.896, "c": 6.358}, "sites": [["Hf", "4c", 0, 0.0733, 0.25], ["Cu", "4c", 0, 0.7879, 0.25], ["Ga", "8f", 0, 0.3752, 0.0519]], "relaxed_in": "r²SCAN", "starting_structure": "a calculated one from the Alexandria database"}, "ground_state": {"method": "r²SCAN", "program": "our DFT code", "energy_above_hull_meV_per_atom": 48, "magnetic_order": "none"}, "notes_on_the_results": {"notes": ["Within 1.5 eV of the Fermi level the density of states, per eV and atom and averaged over about 0.1 eV, is highest (0.50) at +0.20 eV. Within 1.5 eV of the Fermi level it is lowest (0.28) at −1.10 eV.", "The remaining notes are on the crystal's structure and ground state.", "Another structure of this formula, one from OQMD in space group P4/mmm, lies 39 meV per atom below the crystal."]}, "run_times": {"this_property": ["Our DFT code, r²SCAN single point with density of states (8 atoms, 600 k-points, 3,564-point k-mesh for the density of states): 33 s on 16 vCPUs (AMD EPYC)."]}}